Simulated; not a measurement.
{"formula": "AuIn2", "space_group": "Fm-3m", "property": "relaxed structure and ground state", "method": {"name": "rVV10", "program": "VASP 6.6.1", "in_general": "The crystal is relaxed with density functional theory in VASP, a plane-wave PAW code, using rVV10, a nonlocal van der Waals functional, with spin. DFT starts from a learned potential's guess (PET-MAD or PET-OMat) where that lies near the starting structure, and from the starting structure too where the guess goes far. A few collinear magnetic orders are tried wherever a moment survives, and the relaxation keeps the starting symmetry unless such an order lowers it. All this is at 0 K, for perfectly ordered crystals, without zero-point energy, spin–orbit coupling or a Hubbard U. VASP gives the energies, forces and stresses, and our own optimiser moves the atoms and the cell, with the stress corrected for the finite cutoff."}, "values": {"volume_Å3_per_atom": 25.83, "density_g_per_cm3": 9.14, "formation_energy_eV_per_atom": -0.218, "band_gap_eV": 0.0, "magnetic_order": "none"}, "structure": {"cell": {"a": 6.768}, "sites": [["Au", "4a", 0, 0, 0], ["In", "8c", 0.25, 0.25, 0.25]], "relaxed_in": "rVV10", "starting_structure": "a measured one from the Crystallography Open Database", "before_relaxation": {"space_group": "Fm-3m", "cell": {"a": 6.502}, "sites": [["Au", "4a", 0, 0, 0], ["In", "8c", 0.25, 0.25, 0.25]]}}, "measured": ["Measured at an unlisted temperature: a = 6.502 Å (Wyckoff, Crystal Structures, volume 1, 1963; COD 9009001). The relaxed volume is 12.8% larger."], "notes_on_the_results": {"notes": ["Relaxed AuIn₂: space group Fm-3m, 3 atoms in the primitive cell, 25.83 Å³ per atom, 9.14 g/cm³", "Neighbours: Au has 8 In at 2.93 Å [cube]. In has 4 Au at 2.93 Å and 6 In at 3.38 Å.", "Formation energy: −0.218 eV per atom, from fcc Au (space group Fm-3m) and fcc In (space group Fm-3m, not its usual form).", "Magnetism: no moments. No lower state came from starting with parallel spins.", "Band gap (rVV10): none, so it is a metal. The density of states at the Fermi level, averaged over about 0.1 eV, is 0.36 per eV per atom."]}, "run_times": {"this_calculation": ["VASP, rVV10 single point, 3 runs (3 atoms, light settings): from 18 s (4×4×4 k-mesh, spin-polarised) to 29 s (7×7×7 k-mesh, spin-polarised) on 16 vCPUs, summing to 71 s.", "The learned potential PET-OMat, finite-difference Hessian to precondition DFT's relaxation, 2 runs (3 atoms): 11 to 15 s each on 4 vCPUs (Intel Xeon).", "VASP, rVV10 relaxation, 2 runs (3 atoms, 3 steps): 70 s (7×7×7 k-mesh) and 1.9 min (11×11×11 k-mesh) on 16 vCPUs (AMD EPYC).", "VASP, rVV10 single point with band energies (3 atoms, 8×8×8 k-mesh, bands at 68 k-points): 47 s on 16 vCPUs (Intel Xeon).", "Together these used 83 vCPU-minutes."]}}